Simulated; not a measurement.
{"formula": "Ag2HgSnSe4", "space_group": "Pmn2_1", "property": "point defect", "of": {"defect": "Hg on Ag's site"}, "method": {"name": "HSE06 supercell at one k-point, with the atoms relaxed from where r²SCAN+rVV10 left them after a search in PBEsol, and corrected for its size, with r²SCAN+rVV10's changes of energy in a larger supercell of 96 atoms", "program": "VASP 6.6.1, with our DFT code for the band gap and the permittivities, and pydefect 0.10.1 for the correction", "known_error": "This sort of defect wasn't checked systematically, but donors' levels deeper than 0.1 eV were 0.3 eV from measured ones on average, and anion vacancies' 0.5 eV; those tests had no larger supercell, no relaxation in the hybrid and no host whose gap r²SCAN closes."}, "notes": ["Charges from +1 to −1 were calculated, in a supercell of 48 atoms whose images lie 10.3 Å apart. There, at one mean-value k-point, away from Γ, VASP relaxed 15 defect structures with PBEsol, and then, with r²SCAN+rVV10, the best at each charge that the defect held. A relaxation stops, often at its first step in the second functional, once it is predicted to gain under 4 meV more in the first or 8 meV in the second, and that gain is counted. One that runs out of steps may have up to 50 meV left. The size correction (after Kumagai and Oba) uses a static permittivity taken as 12.4 to 16.6 by axis. In our DFT code's perturbation theory with r²SCAN a polar vibration is too near zero in frequency to fix the permittivity, and that vibration is taken as real and very soft. That functional gives this crystal next to no gap, so the permittivity is a rough one, from a coarse k-mesh that avoids the points of high symmetry.", "A shallow level's depth isn't the hybrid's own, since the model takes its mass and permittivity from the study in r²SCAN.", "The remaining notes are on the crystal's structure and ground state.", "r²SCAN+rVV10 puts Cu's and Ag's filled d levels too high, so such a compound's gap is typically 0.6 to 1.1 eV too narrow, and can close."], "caution": "Some of these results are doubtful; see the notes after them.", "structure": {"cell": {"a": 8.386, "b": 7.45, "c": 7.073}, "sites": [["Ag", "4b", 0.2438, 0.1794, 0], ["Hg", "2a", 0, 0.3518, 0.4695], ["Sn", "2a", 0, 0.6678, 0.9791], ["Se", "2a", 0, 0.3489, 0.8529], ["Se", "2a", 0, 0.6828, 0.3408], ["Se", "4b", 0.2554, 0.1562, 0.3665]], "relaxed_in": "r²SCAN+rVV10", "starting_structure": "a measured one from the Crystallography Open Database"}, "values": {"host_band_gap_eV": 0.47, "stable_charges": [1, 0], "transition_levels": [{"charges": "+1/0", "above_valence_band_eV": 0.47, "below_conduction_band_eV": 0.0, "kind": "shallow donor"}]}, "ground_state": {"method": "r²SCAN+rVV10", "program": "our DFT code", "energy_above_hull_meV_per_atom": 14, "magnetic_order": "none"}, "notes_on_the_results": {"notes": ["VASP then relaxed the perfect cell and three of the defect's structures in HSE06, on the same lattice but without dispersion forces. The perfect cell's atoms moved by up to 0.05 Å, which gained 0.09 eV, and the defect's structures were given the same moves beforehand. The valence-band top is the perfect cell's highest level, moved by r²SCAN's step from its k-point to the true top. The gap of 0.47 eV is HSE06's by our DFT code on r²SCAN's structure, plus the 0.04 eV by which relaxing widened it at the cell's k-point. Spin–orbit coupling is left out, and may narrow that gap by up to a few tenths of an eV.", "With r²SCAN+rVV10, VASP also relaxed the states that are stable or nearly so in a larger supercell, of 96 atoms whose images lie 13.3 Å apart, and corrected them likewise. That changed their energies by +0.01 eV at +1. HSE06 wasn't run in that cell, and its energies at those charges are given the same changes.", "As the Fermi level rises through the gap, the defect's charge goes from +1 to 0. (+1/0) is shallow: no deeper state of its electron was found, and a hydrogen-like model with a calculated band mass of 0.097 free-electron masses binds it by under 0.01 eV. No negative state was found to be stable in the gap.", "Counting from the valence-band top, the study from r²SCAN+rVV10's energies, in HSE06's gap of 0.43 eV on r²SCAN's structure, has (+1/0) shallow, under 0.01 eV from the conduction-band bottom by a hydrogen-like model.", "At a charge of +1, it has 4 Se at 2.65 to 2.72 Å, where Ag had 4 Se at 2.62 to 2.68 Å.", "In HSE06 some of the charge is in a band at a charge of 0, so that state is left out.", "The defect's own relaxation in HSE06 gained 0.03 eV at +1 and 0.12 eV at −1.", "At a charge of −1 the extra electrons spread widely from each of the search's usual starting structures that settled in PBEsol, whose conduction band lies too low. So four distorted starting structures were relaxed again at a k-point where that band lies 0.27 eV higher. The lowest structure that kept those electrons localised was relaxed in r²SCAN+rVV10 at the usual k-point, and kept them there too.", "These further numbers aren't settled. A state at a charge of 0 isn't counted, since some of the charge is in a band. If it is counted, then by HSE06's own states, at +1, 0 and −1, (+1/0) lies 0.87 eV inside the conduction band. The energy of so spread an electron depends on the cell. At its one k-point, the perfect crystal's lowest empty level lies 1.20 eV above the conduction-band bottom, and the electron gains up to 0.10 eV by exchange with itself.", "With so narrow a gap in r²SCAN the bands are far from parabolic, so the band mass is rough, and so is a shallow level's depth. Only the nearest neighbours are listed, so longer bonds may be left out.", "In r²SCAN+rVV10 the crystal's bands meet or nearly do, so its step to the valence-band top is rough."]}, "run_times": {"this_property": ["Our DFT code, r²SCAN single point, 2 runs (16 atoms): 23 s (24 k-points) and 72 s (200 k-points) on 4 vCPUs (Intel Xeon).", "Our DFT code, r²SCAN single point with band energies (16 atoms, 120 k-points, bands at 127 k-points): 4 s on one H100 GPU.", "Our DFT code, r²SCAN single point with band energies, 2 runs (16 atoms, 120 k-points): 14 s (bands at 20 k-points) and 31 s (bands at 18 k-points) on 16 vCPUs.", "Our DFT code, r²SCAN single point with band energies (16 atoms, 54 k-points, bands at 4 k-points): 40 s on 4 vCPUs (Intel Xeon).", "Our DFT code, HSE06 single point with band energies, 2 runs (16 atoms, 36 k-points): 3.4 min (bands at 4 k-points) and 12 min (bands at 3 k-points) on 16 vCPUs (AMD EPYC).", "Our DFT code, HSE06 single point (16 atoms, 36 k-points): 9.7 min on 16 vCPUs (Intel Xeon).", "Our DFT code, r²SCAN DFPT permittivity and Born charges with their ground state (16 atoms, 3×3×3 k-mesh): 6.3 min on 16 vCPUs (AMD EPYC).", "Our DFT code, r²SCAN DFPT Γ-point phonons with their ground state (16 atoms, 3×3×3 k-mesh): 76 min on 16 vCPUs (AMD EPYC).", "pydefect, finite-size charge corrections, 20 runs: 2 to 3 s each on 4 vCPUs, summing to 43 s.", "Its runs, timed or not, include those on the perfect crystal, and the semilocal search for the defect's structures."]}}